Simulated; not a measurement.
{"formula": "NaVCl3", "space_group": "C2/c", "property": "electric field gradients and quadrupole couplings", "method": {"name": "r²SCAN+U (U = 1 eV on V)", "program": "dft", "known_error": "In our tests on 74 crystals, none a known magnet or with a U, 83 quadrupole couplings lay typically 10% from the measured ones, but small ones can be far off, and in four salts with nearly degenerate d orbitals Fe's Mössbauer splittings were mostly 1.6 to 3 times too large."}, "notes": ["The gradients are for atoms at rest. Vzz is the tensor's principal value of largest size. A coupling is the size of eQVzz/h, for the isotope's tabulated quadrupole moment Q (Stone, IAEA, INDC(NDS)-0833, 2021). A site's number counts its element's sites in the structure's order.", "The gradients are those of the magnetic state, whose order, uneven filling of the orbitals or slight distortion can give a site a gradient or an asymmetry that the structure's symmetry forbids. Where it makes a site's atoms differ, the largest is given. An NQR line leaves out the hyperfine field of that order, which would split it.", "The remaining notes are on the crystal's structure and ground state.", "In our tests on five chlorides and bromides, the gap in r²SCAN with a U was up to 1.5 eV too narrow.", "r²SCAN+U can choose the wrong magnetic order, or give one to a crystal that really has none."], "caution": "Some of these results are doubtful; see the notes after them.", "structure": {"cell": {"a": 13.153, "b": 11.011, "c": 6.483, "beta": 99.91}, "sites": [["Na", "4e", 0, 0.1088, 0.25], ["Na", "4e", 0, 0.7113, 0.25], ["V", "8f", 0.2452, 0.0816, 0.9998], ["Cl", "8f", 0.1287, 0.0729, 0.64], ["Cl", "8f", 0.1398, 0.2537, 0.1055], ["Cl", "8f", 0.1516, 0.4249, 0.6428]], "relaxed_in": "r²SCAN+U (U = 1 eV on V)", "starting_structure": "a calculated one from the Alexandria database"}, "values": {"sites": {"Na1": {"Vzz_1e21_V_per_m2": 0.41, "asymmetry": 0.92, "isotope": "23Na", "quadrupole_coupling_size_MHz": 1.02, "highest_NQR_line_MHz": 0.579}, "Na2": {"Vzz_1e21_V_per_m2": -0.75, "asymmetry": 0.58, "isotope": "23Na", "quadrupole_coupling_size_MHz": 1.87, "highest_NQR_line_MHz": 0.989}, "V": {"Vzz_1e21_V_per_m2": 1.45, "asymmetry": 0.81, "isotope": "51V", "quadrupole_coupling_size_MHz": 1.82, "highest_NQR_line_MHz": 0.363}, "Cl1": {"Vzz_1e21_V_per_m2": -6.21, "asymmetry": 0.14, "Vzz_axis": "towards a neighbouring Na", "isotope": "35Cl", "quadrupole_coupling_size_MHz": 12.3, "highest_NQR_line_MHz": 6.16}, "Cl2": {"Vzz_1e21_V_per_m2": -6.07, "asymmetry": 0.44, "Vzz_axis": "at 85° to its shortest bond (to V)", "isotope": "35Cl", "quadrupole_coupling_size_MHz": 12.0, "highest_NQR_line_MHz": 6.19}, "Cl3": {"Vzz_1e21_V_per_m2": -8.35, "asymmetry": 0.38, "Vzz_axis": "at 87° to its shortest bond (to V)", "isotope": "35Cl", "quadrupole_coupling_size_MHz": 16.5, "highest_NQR_line_MHz": 8.45}}}, "ground_state": {"method": "r²SCAN+U", "program": "dft", "energy_above_hull_meV_per_atom": 37, "magnetic_order": "antiferromagnetic"}, "notes_on_the_results": {"notes": ["By Löwdin's projections, Cl1's p orbital along the axis of Vzz holds 1.94 electrons, and the two across it 1.85 each on average; Cl2's p orbital along the axis of Vzz holds 1.94 electrons, and the two across it 1.84 each on average; Cl3's p orbital along the axis of Vzz holds 1.96 electrons, and the two across it 1.83 each on average. These counts move charge from anions to cations, so they compare only between sites with like neighbours, and to about 0.03 electron. In our tests an imbalance of under 0.2 electron followed the gradient poorly.", "Where the asymmetry is near 1, Vzz's sign and axis say little.", "The remaining notes are on the crystal's structure and ground state.", "Another structure of this formula, one built by analogy in space group R-3, lies 19 meV per atom below the crystal."]}, "run_times": {"this_property": ["r²SCAN+U single point with electric field gradients (20 atoms, 90 k-points, spin-polarised): 65 s on 16 vCPUs (Intel Xeon).", "r²SCAN+U single point (20 atoms, 90 k-points, spin-polarised): 86 s on 16 vCPUs (Intel Xeon).", "Together these used 40 vCPU-minutes."]}}